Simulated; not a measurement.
{"formula": "Sc4FeSb", "space_group": "C2/c", "property": "magnetic ground state among collinear orders", "method": {"name": "r²SCAN", "program": "dft", "known_error": "On metals of V to Ni other than oxides and halides in our tests, it told rightly whether a magnet has a net moment or is an antiferromagnet in 82 of 96, made strong magnets' net moments 14% too large on average, and gave moments to 13 of 22 that have no magnetic order. Its competing phases and elements may have used any of our builds. Put on one zero, their energies agreed within 0.13 meV per atom in nine of ten, but about one magnetic run in fifty ended in another state."}, "notes": ["The moments are spins alone, and a site's is that within a sphere whose radius is about 0.4 of its atom's shortest bond.", "A label such as Sc1 counts that element's sites, in the structure's order.", "The values with spin–orbit coupling rest on a further run, with no atom moved and the spins started along c. All the others leave it out.", "Moments that are too large can reverse the polarisation's sign, as they do in iron.", "r²SCAN puts the magnetic metals Cr, Fe and Co too low in energy beside many of their compounds, so one that has been made can seem unstable, most of all where that element is among its competing phases.", "In our tests r²SCAN made most magnetic metals' net moments too large, a few by over half. A weak moment can be several times too large, and even a large one may not be real."], "caution": "Some of these results are doubtful; see the notes after them.", "values": {"magnetic_order": "ferrimagnetic", "kind_of_order_is_decided_in_this_method": true, "net_moment_μB_per_formula_unit": 0.81, "magnetisation_T": 0.072, "site_moments_μB": {"Sc1": 0.32, "Sc2": 0.38, "Fe": -2.01}, "spin_polarisation_at_fermi_level_percent": -7, "with_spin_orbit": {"sizes_of_spin_moments_μB": {"Sc": 0.35, "Fe": 2.0}, "net_spin_moment_μB_per_formula_unit": 0.8}, "without_it_on_the_same_k_points": {"sizes_of_spin_moments_μB": {"Sc": 0.35, "Fe": 2.0}, "net_spin_moment_μB_per_formula_unit": 0.8}, "list_of_orders": [{"order": "parallel spins on Fe", "energy_meV_per_magnetic_atom": 0}, {"order": "spins opposed in none of the Fe–Fe pairs at 2.76 Å and all at 7.43 Å", "energy_meV_per_magnetic_atom": 10.3}, {"order": "spins opposed in none of the Fe–Fe pairs at 2.76 Å and 1/4 at 7.43 Å", "energy_meV_per_magnetic_atom": 22}, {"order": "spins opposed in none of the Fe–Fe pairs at 2.76 Å and half at 7.43 Å", "energy_meV_per_magnetic_atom": 40}, {"order": "spins opposed in all of the Fe–Fe pairs at 2.76 Å and half at 7.43 Å", "energy_meV_per_magnetic_atom": 177}]}, "structure": {"cell": {"a": 8.254, "b": 12.534, "c": 5.522, "beta": 112.66}, "sites": [["Sc", "8f", 0.1082, 0.1699, 0.0658], ["Sc", "8f", 0.2201, 0.4267, 0.3508], ["Fe", "4e", 0, -0.0001, 0.25], ["Sb", "4e", 0, 0.627, 0.25]], "relaxed_in": "r²SCAN", "starting_structure": "a calculated one from the Alexandria database"}, "ground_state": {"method": "r²SCAN", "program": "dft", "energy_above_hull_meV_per_atom": 80}, "notes_on_the_results": {"notes": ["By their coarse meshes of k-points, the list's energies can be several meV off.", "The polarisation is averaged over about 0.1 eV, and is negative since it favours the minority spin.", "The largest moments, on Fe, are outweighed by an opposed spin that is spread over the other atoms and between them.", "This is the lowest state found from 17 collinear starts. The list's distances and energies, per Fe, are from rougher runs with fewer k-points, on the structure relaxed from parallel spins. With the two compared states relaxed and with the full k-points, the best other state whose large spins aren't parallel lies 7.4 meV per Fe higher. The list leaves out further states, from +112 up."]}}